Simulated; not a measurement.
{"formula": "C7H7NO2S", "space_group": "P2_1/c", "property": "electric field gradients and quadrupole couplings", "method": {"name": "r²SCAN+rVV10", "program": "dft", "known_error": "In our tests on 74 crystals, 83 quadrupole couplings of various elements lay typically 10% from the measured ones, and within 25% four times in five, though small ones can be far off."}, "notes": ["The gradients are for atoms at rest. Vzz is the tensor's principal value of largest size. A coupling is the size of eQVzz/h, for the isotope's tabulated quadrupole moment Q (Stone, IAEA, INDC(NDS)-0833, 2021). A site's number counts its element's sites in the structure's order.", "Our tests had no ²H, and no ¹⁴N in a molecule. Where water or a CH₃, NH₃ or NH₄ group turns, a measured coupling is an average, and can be far smaller.", "The remaining notes are on the crystal's structure and ground state.", "In a crystal of molecules, the gap in r²SCAN+rVV10 was typically 35 to 45% narrower than by G₀W₀ in our tests."], "caution": "Some of these results are doubtful; see the notes after them.", "structure": {"cell": {"a": 6.62, "b": 16.354, "c": 7.78, "beta": 122.11}, "sites": [["C", "4e", 0.0942, 0.1116, 0.2504], ["C", "4e", 0.1651, 0.672, 0.9592], ["C", "4e", 0.2483, 0.0763, 0.184], ["C", "4e", 0.2876, 0.5697, 0.7963], ["C", "4e", 0.3315, -0.0014, 0.2083], ["C", "4e", 0.3246, 0.7036, 0.9147], ["C", "4e", 0.3924, 0.6461, 0.8209], ["H", "4e", 0.0958, 0.6023, 0.3613], ["H", "4e", 0.1357, 0.0827, 0.392], ["H", "4e", 0.0802, 0.7035, 0.0264], ["H", "4e", 0.1255, 0.1771, 0.2769], ["H", "4e", 0.3892, 0.7658, 0.9481], ["H", "4e", 0.4461, 0.5143, 0.6509], ["H", "4e", 0.4851, 0.1581, 0.7284], ["O", "4e", 0.2244, 0.1995, 0.0338], ["O", "4e", 0.461, 0.1084, 0.0325], ["N", "4e", 0.3165, 0.1309, 0.0782], ["S", "4e", 0.1003, 0.5721, 0.8898]], "relaxed_in": "r²SCAN+rVV10", "starting_structure": "a measured one from the Crystallography Open Database"}, "values": {"sites": {"C1": {"Vzz_1e21_V_per_m2": 1.25, "asymmetry": 0.54}, "C2": {"Vzz_1e21_V_per_m2": -2.72, "asymmetry": 0.3}, "C3": {"Vzz_1e21_V_per_m2": -2.58, "asymmetry": 0.99}, "C4": {"Vzz_1e21_V_per_m2": -2.08, "asymmetry": 0.4}, "C5": {"Vzz_1e21_V_per_m2": 3.65, "asymmetry": 0.32}, "C6": {"Vzz_1e21_V_per_m2": 2.56, "asymmetry": 0.31}, "C7": {"Vzz_1e21_V_per_m2": 2.81, "asymmetry": 0.25}, "H1": {"Vzz_1e21_V_per_m2": 2.74, "asymmetry": 0.03, "isotope": "2H", "quadrupole_coupling_size_MHz": 0.189, "highest_NQR_line_MHz": 0.143}, "H2": {"Vzz_1e21_V_per_m2": 2.8, "asymmetry": 0.05, "isotope": "2H", "quadrupole_coupling_size_MHz": 0.193, "highest_NQR_line_MHz": 0.147}, "H3": {"Vzz_1e21_V_per_m2": 2.88, "asymmetry": 0.08, "isotope": "2H", "quadrupole_coupling_size_MHz": 0.199, "highest_NQR_line_MHz": 0.153}, "H4": {"Vzz_1e21_V_per_m2": 2.75, "asymmetry": 0.04, "isotope": "2H", "quadrupole_coupling_size_MHz": 0.19, "highest_NQR_line_MHz": 0.145}, "H5": {"Vzz_1e21_V_per_m2": 2.8, "asymmetry": 0.06, "isotope": "2H", "quadrupole_coupling_size_MHz": 0.194, "highest_NQR_line_MHz": 0.148}, "H6": {"Vzz_1e21_V_per_m2": 2.7, "asymmetry": 0.05, "isotope": "2H", "quadrupole_coupling_size_MHz": 0.187, "highest_NQR_line_MHz": 0.142}, "H7": {"Vzz_1e21_V_per_m2": 2.84, "asymmetry": 0.05, "isotope": "2H", "quadrupole_coupling_size_MHz": 0.196, "highest_NQR_line_MHz": 0.149}, "O1": {"Vzz_1e21_V_per_m2": -22.2, "asymmetry": 0.71, "isotope": "17O", "quadrupole_coupling_size_MHz": 13.7, "highest_NQR_line_MHz": 3.81}, "O2": {"Vzz_1e21_V_per_m2": -20.7, "asymmetry": 0.91, "isotope": "17O", "quadrupole_coupling_size_MHz": 12.8, "highest_NQR_line_MHz": 3.45}, "N": {"Vzz_1e21_V_per_m2": -2.41, "asymmetry": 0.43, "Vzz_axis": "at 60° to its shortest bond (to O)", "isotope": "14N", "quadrupole_coupling_size_MHz": 1.19, "highest_NQR_line_MHz": 1.02}, "S": {"Vzz_1e21_V_per_m2": 16.1, "asymmetry": 0.46, "isotope": "33S", "quadrupole_coupling_size_MHz": 27.0, "highest_NQR_line_MHz": 14.0}}}, "ground_state": {"method": "r²SCAN+rVV10", "program": "dft", "energy_above_hull_meV_per_atom": 399, "magnetic_order": "none"}, "notes_on_the_results": {"notes": ["By Löwdin's projections, N's p orbital along the axis of Vzz holds 1.13 electrons, and the two across it 1.07 each on average. These counts move charge from anions to cations, so they compare only between sites with like neighbours, and to about 0.03 electron. In our tests an imbalance of under 0.2 electron followed the gradient poorly.", "Where the asymmetry is near 1, Vzz's sign and axis say little.", "The remaining notes are on the crystal's structure and ground state.", "Its volume ends 9% smaller than in the measured structure from which it began. The calculation leaves out thermal and zero-point expansion."]}, "run_times": {"this_property": ["r²SCAN+rVV10 single point with electric field gradients (72 atoms, 60 k-points): 27 s on 16 vCPUs (Intel Xeon).", "r²SCAN+rVV10 single point (72 atoms, 60 k-points): 73 s on 16 vCPUs (Intel Xeon).", "Together these used 27 vCPU-minutes."]}}